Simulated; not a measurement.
{"formula": "CsTa3O6(SeO3)2", "space_group": "P-3m1", "property": "relaxed structure and ground state", "method": {"name": "BLYP", "program": "dft", "in_general": "The crystal is relaxed with density functional theory in a plane-wave PAW code, using BLYP, a GGA functional, with spin. DFT starts from a learned potential's guess (PET-MAD or PET-OMat) where that lies near the starting structure, and from the starting structure too where the guess goes far. A few collinear magnetic orders are tried wherever a moment survives, and the relaxation keeps the starting symmetry unless such an order lowers it. All this is at 0 K, for perfectly ordered crystals, without zero-point energy, spin–orbit coupling, a Hubbard U or long-range dispersion forces."}, "structure": {"cell": {"a": 5.641, "c": 11.215}, "sites": [["Cs", "1a", 0, 0, 0], ["Ta", "1b", 0, 0, 0.5], ["Ta", "2d", "1/3", "2/3", 0.3091], ["Se", "2d", "1/3", "2/3", 0.7441], ["O", "6i", 0.1662, 0.8338, 0.3961], ["O", "6i", 0.494, 0.506, 0.8135]], "relaxed_in": "BLYP", "starting_structure": "a measured one from the Crystallography Open Database", "before_relaxation": {"space_group": "P-3m1", "cell": {"a": 5.515, "c": 10.571}, "sites": [["Cs", "1a", 0, 0, 0], ["Ta", "1b", 0, 0, 0.5], ["Ta", "2d", "1/3", "2/3", 0.3004], ["Se", "2d", "1/3", "2/3", 0.7527], ["O", "6i", 0.166, 0.834, 0.3913], ["O", "6i", 0.4934, 0.5066, 0.8253]]}}, "values": {"volume_Å3_per_atom": 17.17, "density_g_per_cm3": 5.51, "formation_energy_eV_per_atom": -2.24, "band_gap_eV": 2.57, "least_direct_gap_eV": 2.57, "magnetic_order": "none"}, "measured": ["Measured at an unlisted temperature: a = 5.515 Å and c = 10.571 Å (Cao et al., Inorganic Chemistry, 2015; COD 4343180). The relaxed volume is 11.0% larger. In the measured cell, the relaxed fractional coordinates put every atom within 0.13 Å of its measured place."], "notes_on_the_results": {"notes": ["Relaxed CsTa₃O₆(SeO₃)₂: space group P-3m1, 18 atoms in the primitive cell, 17.17 Å³ per atom, 5.51 g/cm³", "Neighbours: Cs has 12 O at 3.51 Å. Ta1 has 6 O at 2.00 Å [TaO₆ octahedron]. Ta2 has 6 O (3 at 1.90 and 3 at 2.18 Å) [TaO₆ octahedron, uneven bonds, angles 84 to 96°]. Se has 3 O at 1.75 Å [SeO₃ trigonal pyramid]. O1 has 2 Ta at 1.90 and 2.00 Å (175° apart). O2 has 1 Se at 1.75 Å, 1 Ta at 2.18 Å (Se–O–Ta 114°) and 2 Cs at 3.51 Å. The shortest Ta–Ta distance is 3.90 Å.", "Formation energy: −2.240 eV per atom, from bcc Cs (space group Im-3m), bcc Ta (space group Im-3m), trigonal Se (space group P3_121) and O₂ molecules.", "Magnetism: no moments survive from a start with parallel spins.", "Band gap (BLYP): 2.57 eV, direct, at Γ."]}, "run_times": {"this_calculation": ["BLYP single point, 2 runs (18 atoms): 12 s (48 k-points, spin-polarised) and 15 s (196 k-points) on 4 vCPUs (Intel Xeon).", "BLYP relaxation (18 atoms, 48 k-points, 8 steps): 17 s on 4 vCPUs (Intel Xeon).", "BLYP single point with band energies, 2 runs (18 atoms, 36 k-points): 7 s (bands at 3 k-points) and 16 s (bands at 51 k-points) on 4 vCPUs (Intel Xeon).", "Together these used 4.5 vCPU-minutes."]}}